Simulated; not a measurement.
{"formula": "CaCuGa", "space_group": "C2/m", "property": "optical response and colour of a metal", "method": {"name": "r²SCAN", "program": "dft", "known_error": "In our tests on 21 metals, its reflectance near 633 nm missed the measured one by 4 percentage points in the median, but by 19 to 28 in copper, TiN and AuAl₂, and in an earlier test by 38 in VN."}, "notes": ["The spectrum is that of independent particles, without local fields or spin–orbit coupling. The free electrons' damping isn't calculated, but taken as 0.1 eV. The transitions between bands are smeared by 0.1 eV, and their lifetimes, which would smooth peaks and dips, are left out.", "A reflectance is a flat surface's at normal incidence, and the colour is that of its mirror reflection in daylight. They and ε are means over polarisations. The film is free-standing and has that mean ε, and the sunlight is AM1.5G. The sphere is far smaller than the wavelength, and a value for a range is a mean over photon energy.", "r²SCAN puts the filled d bands of Cu too high, so any transitions from them begin too low, in a true metal by some tenths of an eV.", "The lowest plasmon is taken as the first energy at which ε₁ rises through zero with an ε₂ under 2, or under 5 if that zero is sharp. The strongest peak of energy loss can lie far higher. Over 8 eV ε₁ often grazes zero, so the plasmon can be many eV wide, and another zero could have counted. Its energy hasn't been tested against measurement."], "caution": "The crystal's structure or ground state is in some doubt; see the notes after the results.", "values": {"unscreened_plasma_energy_of_free_electrons_eV": 4.28, "least_unscreened_plasma_energy_over_polarisations_eV": 3.51, "polarisation_of_plasmon_and_onset": "in the direction in which the crystal conducts best", "lowest_plasmon_eV": 12.6, "interband_onset_eV": null, "reflectance_percent": {"450 nm": 56, "550 nm": 60, "633 nm": 63, "650 nm": 63}, "permittivity_at_633_nm": {"ε1": -5.1, "ε2": 19}, "interband_ε2": {"0.5 eV": 53, "0.75 eV": 42, "1 eV": 36, "1.25 eV": 23, "1.5 eV": 21, "2 eV": 19, "3 eV": 9.0, "5 eV": 5.4}, "plasmonic_quality_−ε1/ε2_at_633_nm": 0.27, "colour_CIELAB": {"L*": 82, "a*": 1, "b*": 4, "C*": 4}, "sunlight_absorbed_by_an_opaque_piece_percent": 37, "daylight_through_a_10_nm_film_percent": 27, "width_of_hyperbolic_range_eV": 0.0, "absorption_of_a_small_sphere_in_water_um2_per_um3": {"400 to 700 nm": 21, "700 to 1350 nm": 5.3}, "mean_interband_ε2_from_800_to_2500_nm": 34}, "structure": {"cell": {"a": 10.057, "b": 4.419, "c": 7.211, "beta": 133.01}, "sites": [["Ca", "4i", 0.0555, 0, 0.3099], ["Cu", "4i", 0.3351, 0, 0.2667], ["Ga", "4i", 0.3304, 0, 0.8968]], "relaxed_in": "r²SCAN", "starting_structure": "a calculated one from the Materials Project"}, "ground_state": {"method": "r²SCAN", "program": "dft", "energy_above_hull_meV_per_atom": 23, "magnetic_order": "none"}, "notes_on_the_results": {"notes": ["The free electrons' plasma energy is 4.28 eV (4.7 along b, 4.5 at 31° from a and 3.5 at 12° from c). The plasmon is given for light polarised in the direction in which the crystal conducts best. With the transitions between bands, the lowest plasmon lies at 12.60 eV, where that polarisation's ε₁ rises through zero and ε₂, with the free electrons' part, is 0.45.", "For light polarised in the direction in which the crystal conducts best, the ε₂ of the transitions between bands is already over 1 at 0.3 eV, the lowest energy that is looked at, so no onset is given. A clear window, in which it stays under 1 just above the plasmon, is looked for only where the plasmon lies under 5 eV.", "At 633 nm, by axis, ε is −11 + 13i at 24° from a, −9.8 + 16i along b and 5.6 + 28i at 19° from c. Depending on the polarisation, the reflectance runs from 57 to 68%, a contrast of 11 points.", "The absorption of a small sphere of it in water has no strong, clear peak between 0.5 and 5 eV, but rises to 88 μm² per μm³ by 5 eV. The sphere's plasmon needs ε₁ near −3.5 and a small ε₂.", "From 1.25 eV to 2.04 eV, ε₁ is negative for one polarisation and positive for another, and that is the widest of several such stretches. But to count as hyperbolic it has to be larger in size than ε₂ in both, and no such range is 0.05 eV wide. Within that stretch it comes nearest at 1.84 eV, where ε is −14 + 15i at 28° from a and 8.2 + 22i at 15° from c.", "The remaining notes are on the crystal's structure and ground state.", "The crystal lies 23 meV per atom above another structure of this formula, one built by analogy with a form of EuCuGa, in space group Imm2."]}, "run_times": {"this_property": ["r²SCAN single point with independent-particle optics (6 atoms, 500 k-points, 250-point k-mesh for the optics, 89 bands, k·p interpolation between the k-points): 82 s on 4 vCPUs (Intel Xeon)."]}}